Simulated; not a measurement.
{"formula": "Ba2CaYSe4", "space_group": "P2/m", "property": "relaxed structure and formation energy", "method": {"name": "r²SCAN+rVV10", "program": "dft"}, "notes": ["A learned potential took the relaxation's first steps, and DFT finished it. No distortion of lower symmetry was looked for, except any that an order of spins or orbitals brings, so the crystal may be unstable against one.", "The hull is built from a list of measured and predicted phases of these elements, in the same method. Most of those were relaxed by a learned potential and then loosely by DFT, which in a few left the potential's cell as it was.", "In our tests the cohesive energies of 22 transition metals missed by 0.4 eV per atom on average, and a compound carries its elements' errors in proportion.", "The states at the Fermi level are averaged over about 0.1 eV.", "A label such as Ba1 counts that element's sites, in the structure's order.", "The formation energy is relative to bcc Ba, fcc Ca, hcp Y (ferromagnetic in r²SCAN+rVV10, unlike the real metal; the moments lower that metal by about 40 meV per Y atom) and trigonal Se.", "Our list of phases has no other structure of this formula, so none was compared."], "values": {"formation_energy_eV_per_atom": -2.269, "energy_above_hull_meV_per_atom": 24, "cohesive_energy_eV_per_atom": 5.0, "band_gap_eV": 0.0, "states_at_fermi_level_per_eV_per_atom": 0.25, "unenhanced_sommerfeld_coefficient_mJ_per_K2_per_mol_of_atoms": 0.58, "density_g_per_cm3": 5.07, "volume_Å3_per_atom": 29.48, "magnetic_order": "none", "dimensions_of_bonding": 3, "is_polar": false, "nearest_neighbours_Å": {"Y–Se": 2.92, "Ca–Se": 2.97, "Ba–Se": 3.22}, "neighbours": {"Ba1": "6 Se (4 at 3.26 and 2 at 3.27 Å) [BaSe₆ octahedron, angles 83 to 97°]", "Ba2": "6 Se at 3.22 Å [BaSe₆ octahedron, angles 83 to 97°]", "Ca": "6 Se (4 at 2.97 and 2 at 2.98 Å) [CaSe₆ octahedron, angles 85 to 95°]", "Y": "6 Se (2 at 2.92 and 4 at 2.93 Å) [YSe₆ octahedron, angles 85 to 95°]", "Se1": "1 Y at 2.92 Å, 2 Ca at 2.97 Å and 3 Ba (2 at 3.22 and 1 at 3.27 Å)", "Se2": "2 Y at 2.93 Å, 1 Ca at 2.98 Å and 3 Ba (1 at 3.22 and 2 at 3.26 Å)"}, "lowest_mixture_of_other_formulas": [{"formula": "BaSe", "space_group": "Fm-3m", "share_of_atoms": 0.5, "formation_energy_eV_per_atom": -2.395, "structure_is_from": "the Materials Project"}, {"formula": "CaY2Se3", "space_group": "P-3m1", "share_of_atoms": 0.375, "formation_energy_eV_per_atom": -2.143, "structure_is_from": "OQMD"}, {"formula": "CaSe", "space_group": "Fm-3m", "share_of_atoms": 0.125, "formation_energy_eV_per_atom": -2.337, "structure_is_from": "the Materials Project"}], "energy_above_that_mixture_meV_per_atom": 24}, "structure": {"cell": {"a": 7.485, "b": 4.316, "c": 7.713, "beta": 108.83}, "sites": [["Ba", "1a", 0, 0, 0], ["Ba", "1e", 0.5, 0.5, 0], ["Ca", "1f", 0, 0.5, 0.5], ["Y", "1g", 0.5, 0, 0.5], ["Se", "2m", 0.2446, 0, 0.7167], ["Se", "2n", 0.2661, 0.5, 0.2846]], "relaxed_in": "r²SCAN+rVV10", "before_relaxation": {"source": "a calculated one from the Alexandria database", "space_group": "P2/m", "cell": {"a": 7.576, "b": 4.367, "c": 7.77, "beta": 108.9}, "sites": [["Ba", "1a", 0, 0, 0], ["Ba", "1e", 0.5, 0.5, 0], ["Ca", "1f", 0, 0.5, 0.5], ["Y", "1g", 0.5, 0, 0.5], ["Se", "2m", 0.2448, 0, 0.7161], ["Se", "2n", 0.2668, 0.5, 0.2855]]}}, "notes_on_the_results": {"notes": ["Through its 6 Se, Ba1 shares edges with 6 Ba, 4 Ca and 2 Y, and corners with 6 Y. Through its 6 Se, Ba2 shares edges with 6 Ba, 2 Ca and 4 Y, and corners with 6 Ca. Through its 6 Se, Ca shares edges with 6 Ba, 2 Ca and 4 Y, and corners with 6 Ba. Through its 6 Se, Y shares edges with 6 Ba, 4 Ca and 2 Y, and corners with 6 Ba.", "No lower state came from starting with parallel or opposed spins."], "on_the_method": {"known_error": "On compounds with a large volume per atom in our tests, it missed measured formation enthalpies by 0.06 eV per atom and volumes by 1.7% on average. Its competing phases and elements may have used any of our builds. Put on one zero, their energies agreed within 0.13 meV per atom in nine of ten, but about one magnetic run in fifty ended in another state."}}, "run_times": {"relaxation_and_ground_state": ["The learned potential PET-MAD, first guess at the structure, which DFT may not use (8 atoms): 14 s on 4 vCPUs (Intel Xeon).", "r²SCAN+rVV10 single point, 3 runs (8 atoms): from 11 s (128 k-points, light settings) to 15 s (140 k-points, light settings) on 4 vCPUs (AMD EPYC), summing to 41 s.", "r²SCAN+rVV10 single point, 8 runs: from 7 s (8 atoms, 140 k-points, spin-polarised, light settings) to 13 s (16 atoms, 70 k-points, spin-polarised, light settings) on 16 vCPUs (AMD EPYC), summing to 81 s.", "r²SCAN+rVV10 relaxation (8 atoms, 144 k-points, 5 steps): 10 s on 16 vCPUs (AMD EPYC).", "r²SCAN+rVV10 single point with band energies (8 atoms, 200 k-points, bands at 281 k-points): 9 s on 16 vCPUs (AMD EPYC).", "Together these used 30 vCPU-minutes."]}}